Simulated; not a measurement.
{"formula": "SrHg2Cl6", "space_group": "C2/m", "property": "spin–orbit splittings at the band edges", "method": {"name": "r²SCAN with spin–orbit coupling", "program": "dft", "known_error": "In our tests on 11 semiconductors with no atom heavier than tellurium, r²SCAN's split-off energies were typically 5% under the measured ones (in Carrier and Wei, arXiv:cond-mat/0403409), while its gaps are usually too narrow, and its spin splittings have had only one test against measurement (Sakano et al., arXiv:1205.3005)."}, "notes": ["The bands, and so the gap, were made self-consistent with spin–orbit coupling, with no atom moved.", "The crystal has an inversion, which with time reversal keeps every level twofold, so no band's spins are split.", "Coordinates of k are in the reciprocal axes of the conventional cell.", "The remaining notes are on the crystal's structure and ground state.", "The gap of a halide in r²SCAN+rVV10 is typically 25 to 35% too narrow, by our tests."], "caution": "The crystal's structure or ground state is in some doubt; see the notes after the results.", "values": {"r²SCAN_gap_without_the_coupling_eV": 2.62, "r²SCAN_gap_with_the_coupling_eV": 2.6, "valence_top_at": "zone-boundary point k = (0, 0, 0.5)", "conduction_bottom_at": "Γ", "valence_spin_splitting_meV": 0, "valence_spin_splitting_coefficient_α_eV_Å": 0, "conduction_spin_splitting_meV": 0, "conduction_spin_splitting_coefficient_α_eV_Å": 0}, "structure": {"cell": {"a": 13.915, "b": 4.316, "c": 8.741, "beta": 98.1}, "sites": [["Sr", "2a", 0, 0, 0], ["Hg", "4i", 0.2297, 0, 0.7267], ["Cl", "4i", 0.0561, 0, 0.6928], ["Cl", "4i", 0.1853, 0, 0.3482], ["Cl", "4i", 0.3573, 0, 0.9823]], "relaxed_in": "r²SCAN+rVV10", "starting_structure": "a calculated one from the Alexandria database"}, "ground_state": {"method": "r²SCAN+rVV10", "program": "dft", "energy_above_hull_meV_per_atom": 89, "magnetic_order": "none"}, "notes_on_the_results": {"notes": ["Without the coupling, neither edge is a threefold level that lies clear of the other bands, so no split-off energy is given.", "The remaining notes are on the crystal's structure and ground state.", "The crystal's relaxation moved far from the starting structure."]}, "run_times": {"this_property": ["r²SCAN single point, 2 runs (9 atoms): 12 s (48 k-points) and 21 s (162 k-points) on 4 vCPUs (Intel Xeon).", "r²SCAN single point with band energies (9 atoms, 48 k-points, bands at 86 k-points): 12 s on 16 vCPUs (Intel Xeon).", "r²SCAN single point with band energies, 2 runs (9 atoms, 48 k-points): 14 s (bands at 11 k-points) and 16 s (bands at 21 k-points) on 4 vCPUs (Intel Xeon).", "r²SCAN+SOC single point with band energies (9 atoms, 48 k-points, with a search for the band edges over many further k-points): 24 s on 16 vCPUs (Intel Xeon).", "Together these used 14 vCPU-minutes."]}}